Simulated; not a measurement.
{"molecule": "α-terpinene", "what": "The cross section and rate for the ionisation of 1-isopropyl-4-methyl-1,3-cyclohexadiene by electrons, with its polarisability, in the gas", "formula": "C10H16", "smiles": "CC1=CC=C(C(C)C)CC1", "about": "Each species is calculated as one molecule in vacuum, in its lowest form found. Molecules are chosen to fill series, and some have never been made.", "series": ["The ions of unsaturated hydrocarbons, in the gas"], "method": {"structure": "The lowest form found of the neutral, a singlet, from starts that the learned potential OrbMol-v2 proposed. It was relaxed in ωB97X-D3(BJ), in PySCF.", "cross_section": "The binary-encounter-Bethe (BEB) model of Kim and Rudd (Phys. Rev. A 50, 3954), a formula with no fitted constant, on the binding and kinetic energies of Hartree–Fock orbitals from PySCF 2.15.1. Those are in def2-TZVP. The level with the largest share (100%) of the orbital that ωB97X-D3(BJ)'s ion lacks is moved to ωB97M-V's vertical ionisation energy, as is any that lies above that, and the others keep Hartree–Fock's energies, which are often too deep. The rates depend strongly on those levels, so they're rougher than the peak. It's the total over all the ions that a collision gives, but leaves out excitation followed by autoionisation. Orbitals of like energies are listed together.", "on_G₀W₀'s_levels": "The same sum, on ωB97X-D3(BJ)'s orbitals in that basis, with their binding energies from PySCF's G₀W₀ (density-fitted, by analytic continuation), and with no level moved. Each estimates a band of the photoelectron spectrum, without spin–orbit coupling, though beyond about 20 eV a real band often breaks up into satellites. Levels that DFT puts deeper than 40 eV only keep DFT's energies, and are marked so. A level's make-up is Löwdin's, in the free atoms' orbitals.", "dipole_and_polarisability": "ωB97M-V without its VV10 term, in PySCF, with all electrons in x2c-TZVPPall and diffuse functions. The polarisability is the electronic part alone, from the dipole in small static fields."}, "checks_against_measurements": ["On 13 measured peak cross sections of main-group molecules (etchants, CO2 and halides of Si, Ga, Ge and Sn), BEB on Hartree–Fock's levels is off by a mean of 1.54 Å² (20.6%), and it misses the limits that were set beforehand (20% in values, 50% in their differences, and 85% of those with the right sign). Its mean signed error is -9.8%, and its largest is 3.71 Å². Its differences between related molecules are 38% off, and 10 of the 11 that are clearly not zero have the right sign. On those 13, BEB on G₀W₀'s levels is off by 22.7%, and misses the limits too. On 7 more (alcohols, oxides of nitrogen and C2H2), which are too few to judge, the two are off by 12.5% and 20.6%, or 16.1% and 19.5% with a rough value for SiMe4.", "The rates, and the cross sections away from the peak, aren't checked.", "On 240 measured photoelectron bands up to 20 eV, of 50 small closed-shell molecules with no metal (matched in order), G₀W₀ is off by a mean of 0.24 eV (1.6%) and at most 1.0 eV, which passes the limit of 3% that was set beforehand. On 58 measured first bands of closed shells, many with heavy atoms, G₀W₀ is off by a mean of 0.15 eV (1.3%) and at most 0.5 eV, which passes the limit of 3% that was set beforehand. Radicals' aren't checked.", "On 16 measured polarisabilities (of hydrides, halides, three metallocenes and OsO4), ωB97M-V is off by a mean of 0.31 Å³ (3.6%), which passes the limit of 6% that was set beforehand, as do its trends. Its mean signed error is -2.2%, and its largest is 0.93 Å³. Its differences between related molecules are 11% off, and 23 of the 23 that are clearly not zero have the right sign."], "vertical_ionisation_energy_eV": {"ωB97M-V": 7.53, "PBE0-D3(BJ)": 7.4, "r²SCAN-D4": 7.31, "B2GP-PLYP-D3(BJ)": 7.59, "CCSD(T)": 7.83}, "Hartree–Fock_orbitals_[binding_eV,kinetic_eV,electrons]": [[7.7, 31.1, 2, "moved to the ionisation energy"], [11.0, 27.3, 2], [11.9, 38.7, 2], [12.3, 37.1, 2], [12.8, 31.1, 2], [13.1, 33.3, 2], [13.8, 32.2, 6], [14.4, 27.8, 2], [14.9, 29.7, 4], [15.2, 25.7, 2], [15.8, 29.9, 2], [16.2, 27.6, 2], [16.5, 31.5, 2], [16.9, 26.5, 2], [17.6, 31.0, 2], [17.9, 26.5, 2], [20.3, 35.1, 2], [22.2, 36.5, 2], [22.9, 37.1, 2], [25.1, 36.6, 4], [27.3, 38.2, 4], [29.4, 36.6, 2], [30.9, 36.8, 2], [305.3, 435.9, 20]], "BEB_cross_section_Å²": {"8 eV": 0.123, "10 eV": 0.665, "12 eV": 1.27, "15 eV": 3.17, "20 eV": 8.26, "30 eV": 16.0, "50 eV": 22.7, "70 eV": 24.1, "100 eV": 23.5, "200 eV": 18.6, "500 eV": 10.8, "1000 eV": 6.56}, "its_peak": {"eV": 74, "Å²": 24.1}, "BEB_rate_coefficient_for_Maxwellian_electrons_m³_per_s": {"kT = 2 eV": {"value": 8.5e-16, "with_the_methods'_highest_and_lowest_ionisation_energies": [7.3e-16, 9.5e-16]}, "kT = 3 eV": {"value": 5.4e-15, "with_the_methods'_highest_and_lowest_ionisation_energies": [4.9e-15, 5.7e-15]}, "kT = 5 eV": {"value": 3.2e-14, "with_the_methods'_highest_and_lowest_ionisation_energies": [3e-14, 3.3e-14]}, "kT = 10 eV": {"value": 1.6e-13, "with_the_methods'_highest_and_lowest_ionisation_energies": [1.6e-13, 1.6e-13]}}, "on_G₀W₀'s_levels": {"G₀W₀_levels_[binding_eV,kinetic_eV,electrons,make-up]": [[7.8, 33.1, 2, "89% C 2p"], [10.5, 29.2, 2, "89% C 2p"], [10.9, 39.3, 2, "81% C 2p"], [11.3, 37.9, 2, "74% C 2p, 25% H 1s"], [11.9, 32.1, 2, "58% C 2p, 40% H 1s"], [12.2, 33.5, 2, "72% C 2p, 25% H 1s"], [12.6, 35.7, 2, "74% C 2p, 23% H 1s"], [12.9, 31.7, 4, "66% C 2p, 32% H 1s"], [13.6, 28.4, 2, "60% C 2p, 37% H 1s"], [13.6, 32.1, 2, "71% C 2p, 26% H 1s"], [14.1, 27.9, 4, "64% C 2p, 31% H 1s"], [14.6, 30.9, 2, "72% C 2p, 22% H 1s"], [15.0, 28.5, 2, "64% C 2p, 28% H 1s"], [15.1, 32.1, 2, "78% C 2p"], [15.5, 27.7, 2, "68% C 2p, 24% H 1s"], [16.1, 30.1, 2, "61% C 2p, 25% H 1s"], [16.3, 26.9, 2, "72% C 2p, 20% H 1s"], [18.1, 35.2, 2, "53% C 2p, 22% C 2s"], [19.7, 37.5, 2, "36% C 2p, 36% C 2s"], [20.1, 37.9, 2, "43% C 2p, 33% C 2s"], [22.0, 37.5, 4, "48% C 2s, 28% H 1s"], [23.6, 39.0, 4, "56% C 2s, 24% C 2p"], [25.2, 37.1, 2, "64% C 2s"], [26.2, 37.2, 2, "73% C 2s"], [279.4, 435.5, 20, "99% C 1s", "DFT's"]], "BEB_cross_section_Å²": {"8 eV": 0.0441, "10 eV": 0.523, "12 eV": 1.31, "15 eV": 4.02, "20 eV": 10.1, "30 eV": 19.0, "50 eV": 25.9, "70 eV": 27.2, "100 eV": 26.3, "200 eV": 20.6, "500 eV": 11.9, "1000 eV": 7.2}, "its_peak": {"eV": 72, "Å²": 27.2}, "BEB_rate_coefficient_for_Maxwellian_electrons_m³_per_s": {"kT = 2 eV": 8.7e-16, "kT = 3 eV": 6.1e-15, "kT = 5 eV": 3.8e-14, "kT = 10 eV": 1.9e-13}, "agreement": "Its first level, at 7.80 eV, is 4% above ωB97M-V's vertical ionisation energy. Its peak is 13% above that on Hartree–Fock's levels, and its rate at kT = 3 eV is 14% above theirs."}, "in_ωB97M-V": {"dipole_moment_D": 0.65, "mean_polarisability_Å³": 18.4}, "atoms_in_ωB97X-D3(BJ)_Å": "C 0.000 0.000 0.000; C -1.462 0.325 -0.110; C -2.028 1.415 0.436; C -3.454 1.723 0.238; C -4.315 0.795 -0.217; C -5.803 1.015 -0.408; C -6.606 0.110 0.541; C -6.242 2.472 -0.262; C -3.780 -0.601 -0.477; C -2.329 -0.582 -0.958; H 0.545 0.764 0.574; H 0.153 -0.977 0.490; H 0.458 -0.073 -1.002; H -1.420 2.118 1.016; H -3.796 2.730 0.488; H -6.036 0.695 -1.443; H -7.688 0.224 0.367; H -6.397 0.377 1.590; H -6.356 -0.954 0.407; H -5.687 3.132 -0.946; H -7.315 2.572 -0.486; H -6.082 2.834 0.767; H -3.844 -1.178 0.466; H -4.416 -1.128 -1.207; H -2.284 -0.220 -2.005; H -1.920 -1.606 -0.969", "run_times": ["ωB97X-D3(BJ) relaxations of a neutral species, with its vibrations, and its single points in four functionals and with spin–orbit coupling, and its ions at that structure, its Hartree–Fock orbitals and its dipole in small fields, in PySCF (26 atoms): 950 s on 8 vCPUs (AMD EPYC).", "ωB97X-D3(BJ) single points of a neutral and its cation, with the neutral's Hartree–Fock orbitals and G0W0 levels, in PySCF (26 atoms): 123 s on 8 vCPUs (AMD EPYC)."]}